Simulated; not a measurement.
{"film": "amorphous In–Ga oxide (In:Ga = 1:2)", "defect": "one added H", "series": "Added H atoms in amorphous In–Ga oxide (In:Ga = 1:2), from site to site", "method": "Plane-wave PAW DFT in our DFT code, at the one k-point (¼, ¼, ¼) and at the film's own fixed lattice. r²SCAN found the structures, with the middle of a smooth cutoff at 330 eV in the searches and then at 540 eV. HSE06, DD-PBE0 and HISS are single points at those structures, at 510 eV. DD-PBE0 has 1/ε∞ = 0.284 of exact exchange, by the film's calculated ε∞, and HISS is a double range-separated hybrid. An even number of electrons was relaxed without spin, and then tested for a lower magnetic state in r²SCAN, but in the hybrids only at saddles with a narrow gap. \"HSE06, relaxed\" is no single point, but has each structure converged again in HSE06. At each charge DFT relaxed starting structures about the site, and for a full shell that stayed there a learned potential proposed more. The lowest form at the site was taken, which needn't be the lowest in the cell. Where hops were searched, it then settled, step by step, into any lower minimum that it reaches with its electrons kept, either over less than 0.2 eV or, if that minimum is no hop away, by a way no higher than its lowest hop. Values are for the settled form unless they say otherwise. H was searched throughout one sphere, of radius 3.5 Å about an O, so its forms lie at different places. At +1 it's a hydroxyl. At −1 it was searched as H⁻ on metal, and separately as a hydroxyl beside two electrons that metals trap within 4.2 Å of the H, and a level takes the lower of those in each method unless it says otherwise. That second search mostly began by drawing two metals together as the O between them made way. It had no learned potential, hops or settling, so how fast its form arises is unknown, and charge 0 wasn't started from it. A hop moves an O or H by over 1.5 Å to another site, or changes what an H is bonded to. It keeps any trapped electrons at every minimum and saddle on its way, and in r²SCAN has a barrier back of at least 0.15 eV. Its barrier is r²SCAN's highest saddle over the start, with no zero-point energy or correction for images. Where it has several, those within 0.1 eV of that one were tested too, and some lower ones, as where its prefactor is large. Its rate adds the waiting time over any of them that lengthens the wait by a quarter or more in some method. An untested one may still be the slowest. A rate is along that one way, and counts no time in any minimum but the start. A hop's end may fall further. A single hop may be undone, so these aren't the activation energies of diffusion. Climbing-image nudged elastic bands (NEBs) ran towards the likeliest neighbouring minima. A saddle was sought at each hump, and any that converged was relaxed down both sides, until saddles, or NEBs with no hump, joined the two ends, or a few rounds had run. The lowest hops found are given, with each sort of end in turn. Rates are from harmonic transition-state theory with quantum modes and no thermal expansion, times Skodje and Truhlar's tunnelling factor for a parabolic barrier. A prefactor is one saddle's rate divided by exp(−barrier/kT), so it includes the zero-point energy, which the barrier leaves out. Every method's rate has r²SCAN's prefactor, in which any other mode within 15 cm⁻¹ of zero counts as 15. The modes are the whole cell's, at the lower cutoff. Structures and charges are r²SCAN's. In, Ga and Zn count as bonded to O within 2.65, 2.35 and 2.5 Å, and to H within 2.45, 2.2 and 2.25. A bond to O is broken or made if it passes that by 0.15 Å on both sides. Coordinates are in Å from the O, the vacant site, the H or the middle of two H.", "film's_making": "The film is modelled by 8 cubic, periodic and stoichiometric cells of 180 atoms, with no surface and no hydrogen of their own. A learned potential cooled each from a melt, at 10 K/ps from 1,900 to 700 K, at no pressure. r²SCAN relaxed the cells to zero pressure, though a cube keeps a shear stress of about 1 GPa, and aged them: it put a vacancy (neutral, and +2) or a proton at each O, or a hydride beside each metal atom, relaxed, undid that and relaxed again, and kept any form that was over 0.04 eV lower with no O–O or metal–metal bond. A wider search can still find lower ones. A sputtered or ALD film isn't made so, and its structure may differ.", "known_errors": "At 34 sites r²SCAN's search was repeated with twice the effort and another seed. Of their 50 lowest barriers, 37 stayed within 0.05 eV. The rest moved by a median of 24%, and three several-fold, mostly as the defect began in another form. At the full cutoff and with opposite finite differences, 12 hops' r²SCAN prefactors moved by 0.08 of a decade (root mean square; 20%), but the harmonic approximation itself wasn't tested. Converged again in cells eight times as large, in r²SCAN at the lower cutoff, 61 barriers moved by 0.10 eV (root mean square; 12% of their mean), and most where the defect rearranges the film widely. Nine more had saddles whose filled level lay over r²SCAN's conduction edge or within 0.3 eV of it, and at least four of those ionised. Even with their electrons kept at the defect, the nine fell by 25% on average (17% in HSE06 at those structures), and two by over 75%. At the same structures, 31 r²SCAN barriers differed in VASP by 0.05 eV (root mean square; 6%). Against the RPA at the same structures, 36 barriers of defects with H were on average 12% lower in r²SCAN, and 7 to 8% in HSE06 and DD-PBE0, while HISS's scattered by 12%. For 24 of bare vacancies, the root mean square difference was 5% in HSE06 and DD-PBE0, 10% in r²SCAN and 14% in HISS. ", "lab_check": "We found no measurement of single hops in a film, or of H⁻'s, so only H⁺'s long-range diffusion was tested. For H⁺ in crystalline In₂O₃, HSE06's diffusivity at 450 °C was 6 times the measured one, within our bar of 30 times, but its activation energy was 44% (0.21 eV) too high, which misses our bar of 25%. In amorphous InGaZnO₄, HSE06's diffusivity (a geometric mean of eight cells) was off from four measured ones by a factor of 12 (from the logarithms' root mean square), within the bar of 30, being about 12 times too low at 100 °C and 19 times too high at 400. Its activation energy was 54% (0.44 eV) over the slope through those four, which misses the bar of 25%, and the other methods' were 46 to 68% over. The search was widened after the first comparison, in which HSE06 had a factor of 14 and 61%. The four are from one study, by way of a later paper's figure, of films rich in H whose ratio we took to be 1:1:1, and don't lie on one line: deuterium's slope up to 200 °C is 0.89 eV, and H's from 300 °C is 1.29. In crystalline ZnO, where we set no bar as measured slopes disagree, HSE06's diffusivity at 300 °C was about 85 times two measured ones, which traps may lower. Models of films' anneals and transistors' drift that were built on like calculations have missed their tests against measurements.", "cell": {"atoms": "In24 Ga48 O108", "side_Å": 13.18, "film's_density_g/cm³": 5.82}, "site": "cell 8, site 147, an O that was chosen at random, apart from its cell's others", "charges": [{"charge": "+1", "start": {"hydrogen_is": "a hydroxyl", "hydrogen": [{"nearest_O_Å": 0.974, "next_O_Å": 2.04, "between_those_O_Å": 2.99, "nearest_O's_metals": "Ga at 1.85 Å (4 O), In at 2.15 Å (6 O)", "Bader_charge_e": 0.61}]}, "search": "20 relaxations at neighbouring places, 29 NEBs and 37 saddles", "hops": [{"hop": "the proton moves to another O", "saddles_on_the_way": 2, "H_moves_Å": [3.63], "film's_change": {"furthest_move": "In by 0.75 Å", "move_over_0.5_Å": "1 In, 1 Ga and 3 O", "bonds_broken": "1 In–O", "bonds_made": "3 In–O and 1 Ga–O"}, "saddle": {"its_unstable_mode_moves_most": "H", "hydrogen": [{"nearest_O_Å": 0.991, "next_O_Å": 1.71, "between_those_O_Å": 2.55, "nearest_O's_metals": "Ga at 1.93 Å (4 O), In at 2.19 Å (6 O), In at 2.33 Å (6 O)", "Bader_charge_e": 0.62}], "atoms_within_3.5_Å_of_the_moving_H_xyz": "H 0.00 0.00 0.00; O -0.77 0.18 0.59; O 1.60 -0.62 0.08; In -1.49 -1.88 0.31; O -0.72 -1.21 -1.96; O -0.02 1.56 -1.86; In 0.60 1.53 1.90; In 1.99 0.75 -1.38; Ga -2.04 1.61 0.33; O 1.76 2.12 0.34; Ga 1.86 -2.37 0.14; Ga -0.97 0.34 -2.90; O 0.20 -3.12 0.46; O -2.84 1.01 -1.19; O -1.08 2.93 1.06; O -1.07 1.06 3.10", "imaginary_wavenumber_cm⁻¹": 194}, "end": {"hydrogen_is": "a hydroxyl", "hydrogen": [{"nearest_O_Å": 1.009, "next_O_Å": 1.57, "between_those_O_Å": 2.58, "nearest_O's_metals": "Ga at 1.93 Å (4 O), In at 2.19 Å (5 O), In at 2.23 Å (6 O)", "Bader_charge_e": 0.63}]}, "end_over_the_start_eV": {"r²SCAN": -0.34, "HSE06": -0.24, "DD-PBE0": -0.21, "HISS": -0.14, "HSE06, relaxed": -0.22}, "barrier_eV": {"r²SCAN": 0.35, "HSE06": 0.39, "DD-PBE0": 0.39, "HISS": 0.42, "HSE06, relaxed": 0.38}, "barrier's_range_across_methods": {"eV": 0.07, "percent_of_their_mean": 19}, "zero-point_change_eV": -0.03, "rates": {"100 °C": {"prefactor_THz": 7.4, "log10_of_the_rate_per_second": {"r²SCAN": 8.2, "HSE06": 7.6, "DD-PBE0": 7.6, "HISS": 7.2, "HSE06, relaxed": 7.7}, "range_in_decades": 1.0, "H's_rate_over_D's": 1.4}, "250 °C": {"prefactor_THz": 6.1, "log10_of_the_rate_per_second": {"r²SCAN": 9.4, "HSE06": 9.1, "DD-PBE0": 9.0, "HISS": 8.7, "HSE06, relaxed": 9.1}, "range_in_decades": 0.7, "H's_rate_over_D's": 1.3}, "400 °C": {"prefactor_THz": 5.5, "log10_of_the_rate_per_second": {"r²SCAN": 10.1, "HSE06": 9.8, "DD-PBE0": 9.8, "HISS": 9.6, "HSE06, relaxed": 9.9}, "range_in_decades": 0.5, "H's_rate_over_D's": 1.3}}}, {"hop": "the proton moves to another O", "saddles_on_the_way": 1, "at_the_highest": "H turns on its O", "H_moves_Å": [3.47], "film's_change": {"furthest_move": "In by 0.63 Å", "move_over_0.5_Å": "1 In", "bonds_broken": "1 In–O", "bonds_made": "1 In–O"}, "saddle": {"its_unstable_mode_moves_most": "H", "hydrogen": [{"nearest_O_Å": 0.977, "next_O_Å": 2.04, "between_those_O_Å": 2.88, "nearest_O's_metals": "Ga at 1.98 Å (5 O), In at 2.26 Å (6 O), In at 2.41 Å (5 O)", "Bader_charge_e": 0.61}], "atoms_within_3.5_Å_of_the_moving_H_xyz": "H 0.00 0.00 0.00; O -0.12 -0.46 -0.85; O -0.52 -0.10 1.97; O 0.79 2.05 0.64; In -1.29 1.60 1.28; In 1.94 -1.29 -1.23; Ga -0.78 0.19 -2.61; O 2.33 -0.30 1.59; In -2.10 -1.83 -0.67; O -0.75 -2.76 0.61; Ga -0.92 -1.81 2.16; O -3.13 -0.23 0.15; Ga 2.60 1.47 1.10; O 2.74 0.59 -1.80; O 0.97 -0.97 -3.18", "imaginary_wavenumber_cm⁻¹": 191}, "end": {"hydrogen_is": "a hydroxyl", "hydrogen": [{"nearest_O_Å": 1.013, "next_O_Å": 1.61, "between_those_O_Å": 2.56, "nearest_O's_metals": "Ga at 1.93 Å (5 O), In at 2.29 Å (6 O), In at 2.61 Å (6 O)", "Bader_charge_e": 0.62}]}, "end_over_the_start_eV": {"r²SCAN": 0.52, "HSE06": 0.53, "DD-PBE0": 0.55, "HISS": 0.65, "HSE06, relaxed": 0.51}, "barrier_eV": {"r²SCAN": 0.82, "HSE06": 0.75, "DD-PBE0": 0.73, "HISS": 0.69, "HSE06, relaxed": 0.75}, "barrier's_range_across_methods": {"eV": 0.13, "percent_of_their_mean": 18}, "zero-point_change_eV": 0.0, "rates": {"100 °C": {"prefactor_THz": 2.5, "log10_of_the_rate_per_second": {"r²SCAN": 1.3, "HSE06": 2.3, "DD-PBE0": 2.6, "HISS": 3.1, "HSE06, relaxed": 2.2}, "range_in_decades": 1.8, "H's_rate_over_D's": 1.2}, "250 °C": {"prefactor_THz": 2.5, "log10_of_the_rate_per_second": {"r²SCAN": 4.5, "HSE06": 5.2, "DD-PBE0": 5.4, "HISS": 5.8, "HSE06, relaxed": 5.2}, "range_in_decades": 1.3, "H's_rate_over_D's": 1.2}, "400 °C": {"prefactor_THz": 2.6, "log10_of_the_rate_per_second": {"r²SCAN": 6.3, "HSE06": 6.8, "DD-PBE0": 7.0, "HISS": 7.3, "HSE06, relaxed": 6.8}, "range_in_decades": 1.0, "H's_rate_over_D's": 1.2}}, "notes": ["In HISS there is little or no barrier back, so the end wouldn't last."]}, {"hop": "the proton moves to another O", "saddles_on_the_way": 1, "H_moves_Å": [1.46], "film's_change": {"furthest_move": "Ga by 0.75 Å", "move_over_0.5_Å": "1 Ga and 4 O", "bonds_broken": "1 Ga–O", "bonds_made": "1 In–O and 5 Ga–O"}, "saddle": {"its_unstable_mode_moves_most": "H", "hydrogen": [{"nearest_O_Å": 1.205, "next_O_Å": 1.27, "between_those_O_Å": 2.47, "nearest_O's_metals": "Ga at 1.83 Å (4 O), In at 2.11 Å (5 O)", "Bader_charge_e": 0.62}], "atoms_within_3.5_Å_of_the_moving_H_xyz": "H 0.00 0.00 0.00; O 0.16 -0.42 -1.12; O -0.21 0.53 1.13; Ga 1.40 0.75 1.94; In -1.44 2.07 0.34; Ga 0.11 -2.24 -1.33; O 2.50 0.70 0.46; O -0.13 2.54 -1.19; In 0.05 1.01 -2.67; O -2.59 0.87 -0.98; O 1.23 -2.70 0.04; In 2.84 -1.28 -0.11; O -0.94 -2.34 1.97; O 1.68 -0.87 2.79; O -1.67 -2.69 -1.22", "imaginary_wavenumber_cm⁻¹": 881}, "end": {"hydrogen_is": "a hydroxyl", "hydrogen": [{"nearest_O_Å": 1.0, "next_O_Å": 1.8, "between_those_O_Å": 2.78, "nearest_O's_metals": "Ga at 1.87 Å (4 O), In at 2.19 Å (6 O)", "Bader_charge_e": 0.62}]}, "end_over_the_start_eV": {"r²SCAN": 0.65, "HSE06": 0.71, "DD-PBE0": 0.75, "HISS": 0.89, "HSE06, relaxed": 0.7}, "barrier_eV": {"r²SCAN": 0.82, "HSE06": 0.88, "DD-PBE0": 0.92, "HISS": 1.07, "HSE06, relaxed": 0.88}, "barrier's_range_across_methods": {"eV": 0.25, "percent_of_their_mean": 27}, "zero-point_change_eV": -0.16, "rates": {"100 °C": {"prefactor_THz": 100.0, "log10_of_the_rate_per_second": {"r²SCAN": 2.9, "HSE06": 2.2, "DD-PBE0": 1.6, "HISS": -0.4, "HSE06, relaxed": 2.1}, "range_in_decades": 3.4, "H's_rate_over_D's": 3.0}, "250 °C": {"prefactor_THz": 31.0, "log10_of_the_rate_per_second": {"r²SCAN": 5.6, "HSE06": 5.0, "DD-PBE0": 4.6, "HISS": 3.2, "HSE06, relaxed": 5.0}, "range_in_decades": 2.4, "H's_rate_over_D's": 2.4}, "400 °C": {"prefactor_THz": 16.0, "log10_of_the_rate_per_second": {"r²SCAN": 7.1, "HSE06": 6.6, "DD-PBE0": 6.3, "HISS": 5.2, "HSE06, relaxed": 6.6}, "range_in_decades": 1.9, "H's_rate_over_D's": 2.1}}}]}, {"charge": "−1", "start": {"hydrogen_is": "H on metal", "hydrogen": [{"nearest_O_Å": 2.321, "its_metals": "Ga at 1.63 Å (4 O), Ga at 1.78 Å (4 O)", "Bader_charge_e": -0.48}]}, "search": "22 relaxations at neighbouring places, 13 NEBs and 15 saddles", "ionising": "It can give electrons to the conduction band, as it becomes a hydroxyl. In r²SCAN the lowest such way found has its top 1.15 eV over the start. That is only an upper bound, and has no rate, since the band lies well over its true edge at this k-point.", "hops": [{"hop": "H moves among the metals", "saddles_on_the_way": 1, "H_moves_Å": [3.17], "film's_change": {"furthest_move": "O by 0.87 Å", "move_over_0.5_Å": "3 O", "bonds_broken": "1 In–O", "bonds_made": "1 In–O and 1 Ga–O"}, "saddle": {"its_unstable_mode_moves_most": "H", "hydrogen": [{"nearest_O_Å": 2.144, "its_metals": "In at 1.73 Å (4 O)", "Bader_charge_e": -0.33}], "atoms_within_3.5_Å_of_the_moving_H_xyz": "H 0.00 0.00 0.00; In 0.46 -1.22 1.14; O 0.99 -0.94 -1.66; Ga 1.34 0.95 -1.51; O 0.03 0.74 2.16; O -0.33 1.65 -1.99; O -2.61 -0.29 -0.24; O 1.91 2.02 0.07; Ga 0.90 2.24 1.62; O -1.22 -2.57 1.03; Ga -2.31 -2.06 -0.34; In -2.32 1.06 -1.81; O 1.52 -2.95 0.33; O 3.27 -0.95 0.30; Ga 2.49 -2.11 -1.10; O -2.42 2.49 -0.21", "imaginary_wavenumber_cm⁻¹": 162}, "end": {"hydrogen_is": "H on metal", "hydrogen": [{"nearest_O_Å": 2.103, "its_metals": "Ga at 1.67 Å (4 O), In at 1.94 Å (5 O)", "Bader_charge_e": -0.45}]}, "end_over_the_start_eV": {"r²SCAN": 0.58, "HSE06": 0.57, "DD-PBE0": 0.58, "HISS": 0.64, "HSE06, relaxed": 0.58}, "barrier_eV": {"r²SCAN": 1.1, "HSE06": 1.03, "DD-PBE0": 1.04, "HISS": 1.11, "HSE06, relaxed": 1.03}, "barrier's_range_across_methods": {"eV": 0.08, "percent_of_their_mean": 8}, "zero-point_change_eV": -0.05, "rates": {"100 °C": {"prefactor_THz": 100.0, "log10_of_the_rate_per_second": {"r²SCAN": -0.8, "HSE06": 0.1, "DD-PBE0": -0.1, "HISS": -1.0, "HSE06, relaxed": 0.1}, "range_in_decades": 1.1, "H's_rate_over_D's": 1.4}, "250 °C": {"prefactor_THz": 85.0, "log10_of_the_rate_per_second": {"r²SCAN": 3.4, "HSE06": 4.0, "DD-PBE0": 3.9, "HISS": 3.2, "HSE06, relaxed": 4.0}, "range_in_decades": 0.8, "H's_rate_over_D's": 1.3}, "400 °C": {"prefactor_THz": 78.0, "log10_of_the_rate_per_second": {"r²SCAN": 5.7, "HSE06": 6.2, "DD-PBE0": 6.1, "HISS": 5.6, "HSE06, relaxed": 6.2}, "range_in_decades": 0.6, "H's_rate_over_D's": 1.2}}}, {"hop": "H moves among the metals", "saddles_on_the_way": 1, "H_moves_Å": [3.25], "film's_change": {"furthest_move": "O by 0.88 Å", "move_over_0.5_Å": "5 O and 1 Ga", "bonds_broken": "3 In–O and 1 Ga–O", "bonds_made": "2 Ga–O"}, "saddle": {"its_unstable_mode_moves_most": "H", "hydrogen": [{"nearest_O_Å": 2.28, "its_metals": "Ga at 1.76 Å (4 O), In at 2.25 Å (6 O)", "Bader_charge_e": -0.48}], "atoms_within_3.5_Å_of_the_moving_H_xyz": "H 0.00 0.00 0.00; Ga 1.61 0.42 0.59; In -2.22 -0.30 0.23; O 0.68 2.09 0.62; O 1.36 -1.38 1.20; Ga -0.58 2.25 -0.78; O -1.76 1.01 -1.38; O -1.46 -1.93 -1.21; Ga 0.09 -1.23 2.53; O 0.59 -0.05 -2.85; O -1.69 -1.22 2.08; O 2.86 0.31 -0.85; O -2.28 1.61 1.54; In -1.41 -0.59 -2.81; O 0.51 0.43 3.25; Ga 2.29 -0.69 -2.39; In 1.53 -3.13 0.12", "imaginary_wavenumber_cm⁻¹": 136}, "end": {"hydrogen_is": "H on metal", "hydrogen": [{"nearest_O_Å": 2.326, "its_metals": "Ga at 1.74 Å (4 O), In at 1.85 Å (6 O)", "Bader_charge_e": -0.46}]}, "end_over_the_start_eV": {"r²SCAN": 0.71, "HSE06": 0.67, "DD-PBE0": 0.7, "HISS": 0.83, "HSE06, relaxed": 0.67}, "barrier_eV": {"r²SCAN": 1.23, "HSE06": 1.3, "DD-PBE0": 1.34, "HISS": 1.52, "HSE06, relaxed": 1.3}, "barrier's_range_across_methods": {"eV": 0.29, "percent_of_their_mean": 22}, "zero-point_change_eV": -0.09, "rates": {"100 °C": {"prefactor_THz": 74.0, "log10_of_the_rate_per_second": {"r²SCAN": -2.7, "HSE06": -3.7, "DD-PBE0": -4.2, "HISS": -6.7, "HSE06, relaxed": -3.7}, "range_in_decades": 4.0, "H's_rate_over_D's": 1.5}, "250 °C": {"prefactor_THz": 44.0, "log10_of_the_rate_per_second": {"r²SCAN": 1.8, "HSE06": 1.1, "DD-PBE0": 0.7, "HISS": -1.0, "HSE06, relaxed": 1.1}, "range_in_decades": 2.8, "H's_rate_over_D's": 1.3}, "400 °C": {"prefactor_THz": 34.0, "log10_of_the_rate_per_second": {"r²SCAN": 4.3, "HSE06": 3.8, "DD-PBE0": 3.5, "HISS": 2.1, "HSE06, relaxed": 3.8}, "range_in_decades": 2.2, "H's_rate_over_D's": 1.3}}}]}], "note_on_the_runs": "A run of rough relaxations has up to four, with the time of all and the steps of the longest.", "run_times": ["rough r²SCAN relaxations of a search, in our DFT code, 11 runs (181 atoms): 123 to 870 s each on 8 vCPUs (AMD EPYC, Intel Xeon).", "rough r²SCAN bands, with their saddles and descents, in our DFT code, 42 runs (181 atoms): 174 to 2,285 s each on 8 vCPUs (AMD EPYC, Intel Xeon).", "r²SCAN saddle search and single point, in our DFT code, 6 runs (181 atoms): 213 to 725 s each on 8 vCPUs (AMD EPYC, Intel Xeon).", "single points in HSE06, DD-PBE0, HISS, with the search for lower states, in our DFT code, 8 runs (181 atoms): 711 to 1,218 s each on 16 vCPUs (AMD EPYC, Intel Xeon).", "HSE06 saddle search and single point, in our DFT code, 4 runs (181 atoms): 708 to 873 s each on 16 vCPUs (AMD EPYC).", "r²SCAN relaxation and single point, in our DFT code, 5 runs (181 atoms): 179 to 974 s each on 8 vCPUs (AMD EPYC, Intel Xeon).", "single points in HSE06, DD-PBE0, HISS, with the search for lower states, in our DFT code, 2 runs (181 atoms): 42 to 43 s each on one H100.", "HSE06 relaxation and single point, in our DFT code, 2 runs (181 atoms): 24 to 25 s each on one H100.", "the whole cell's rough r²SCAN force constants, by finite differences, in our DFT code, 7 runs (181 atoms): 13,347 to 20,936 s each on 4 vCPUs (AMD EPYC).", "HSE06 relaxation and single point, in our DFT code, 3 runs (181 atoms): 509 to 951 s each on 16 vCPUs (AMD EPYC, Intel Xeon).", "HSE06 saddle search and single point, in our DFT code (181 atoms): 35 s on one H100."]}